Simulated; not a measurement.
{"formula": "Zn2P2S6", "space_group": "C2/m", "property": "point defect", "of": {"defect": "Cl on S's site", "site": ["S", "8j", 0.2474, 0.3345, 0.2474]}, "method": {"name": "DD-RSH-CAM supercell at one k-point, with the atoms held where r²SCAN+rVV10 left them after a search in PBEsol, and corrected for its size", "program": "VASP 6.6.1, with our DFT code for the band gap and the permittivities, and pydefect 0.10.1 for the correction", "known_error": "Seventeen donors' levels were 0.19 eV from measured ones on average, but the six deeper than 0.1 eV were 0.4 off and the worst 1.7."}, "notes": ["Charges from +1 to −1 were calculated, in a supercell of 50 atoms whose images lie 10.2 Å apart. There, at one mean-value k-point, away from Γ, VASP relaxed eleven defect structures with PBEsol, and then, with r²SCAN+rVV10, the best at each charge that the defect held. A relaxation stops, often at its first step in the second functional, once it is predicted to gain under 4 meV more in the first or 8 meV in the second, and that gain is counted. One that runs out of steps may have up to 50 meV left. The size correction (after Kumagai and Oba) uses a static permittivity of 5.0 to 18.0 by axis. Of two sites it is on the one that is lowest at a charge of +1, by 0.02 eV in PBEsol. Its other charges were started only there, and on another site its levels may differ.", "Only the nearest neighbours are listed, so longer bonds may be left out.", "The remaining notes are on the crystal's structure and ground state.", "The gap in r²SCAN+rVV10 is typically 20 to 30% too narrow, by our tests."], "structure": {"cell": {"a": 5.946, "b": 10.297, "c": 6.758, "beta": 106.93}, "sites": [["Zn", "4g", 0, 0.1674, 0], ["P", "4i", 0.4434, 0, 0.8303], ["S", "4i", 0.2505, 0, 0.2462], ["S", "8j", 0.2474, 0.3345, 0.2474]], "relaxed_in": "r²SCAN+rVV10", "starting_structure": "a calculated one from the Materials Project"}, "values": {"host_band_gap_eV": 3.71, "stable_charges": [1, -1], "transition_levels": [{"charges": "+1/-1", "above_valence_band_eV": 2.0, "below_conduction_band_eV": 1.71}]}, "ground_state": {"method": "r²SCAN+rVV10", "program": "our DFT code", "energy_above_hull_meV_per_atom": 0, "magnetic_order": "none"}, "notes_on_the_results": {"notes": ["VASP then ran DD-RSH-CAM on three of the defect's structures and on the perfect cell, with the atoms held. Those are the states that were stable in r²SCAN or might become so, and the hybrid hasn't tested any other charge. The valence-band top is the perfect cell's highest level, moved by r²SCAN's step from its k-point to the true top, and the gap of 3.7 eV is DD-RSH-CAM's by our DFT code. DD-RSH-CAM's share of exact exchange falls from 100% at short range to 17% at long range, which is the inverse of the crystal's electronic permittivity, and is half way between at 0.4 Å.", "As the Fermi level rises through the gap, the defect's charge goes from +1 to −1. (+1/−1) lies 2.00 eV above the valence-band top and 1.71 eV below the conduction-band bottom. It takes more than one electron at once (negative U), and there the charge 0 lies 0.26 eV higher.", "Counting from the valence-band top, the study from r²SCAN+rVV10's energies, in HSE06's gap of 3.2 eV, has (+1/−1) at 1.67 eV. That puts (+1/−1) 1.51 eV below HSE06's conduction-band bottom.", "At a charge of +1, it has 1 P at 2.04 Å, where S had 1 P at 2.03 Å, and lies 0.4 Å off the site. At a charge of −1, it has 2 Zn at 2.36 to 2.41 Å and 1 P at 2.81 Å, where S had 1 P at 2.03 Å and 2 Zn at 2.55 Å, and lies 0.6 Å off the site."]}, "run_times": {"this_property": ["Our DFT code, r²SCAN DFPT permittivity and Born charges with their ground state (10 atoms, 84 k-points, further k-points of its own for the field's response): 21 s on 16 vCPUs (AMD EPYC).", "Our DFT code, RPA@r²SCAN dielectric matrix at one q-point with its ground state (10 atoms, 3 k-points, 826 empty bands, 150 eV screening cutoff): 10 s on 16 vCPUs (AMD EPYC).", "Our DFT code, DD-RSH-CAM single point (10 atoms, 48 k-points): 54 s on 16 vCPUs (Intel Xeon).", "Our DFT code, DD-RSH-CAM's screened stand-in single point with band energies (10 atoms, 48 k-points, bands at 6 k-points): 73 s on 16 vCPUs (AMD EPYC).", "Our DFT code, r²SCAN single point, 2 runs (10 atoms): 4 s (48 k-points) and 12 s (192 k-points) on 4 vCPUs.", "Our DFT code, r²SCAN single point with band energies, 3 runs (10 atoms, 48 k-points): from 10 s (bands at 54 k-points) to 14 s (bands at 119 k-points) on 4 vCPUs, summing to 37 s.", "Our DFT code, HSE06 single point with band energies (10 atoms, 48 k-points, bands at 6 k-points): 75 s on 16 vCPUs (AMD EPYC).", "Our DFT code, r²SCAN single point with band energies (10 atoms, 100 k-points, bands at 4 k-points): 10 s on 4 vCPUs (AMD EPYC).", "Our DFT code, r²SCAN DFPT Γ-point phonons, permittivity and Born charges with their ground state (10 atoms, 84 k-points, further k-points of its own for the field's response): 5 s on one H100 GPU.", "pydefect, finite-size charge corrections, 12 runs: 2 to 4 s each on 4 vCPUs (AMD EPYC), summing to 33 s.", "Its runs, timed or not, include those on the perfect crystal, and the semilocal search for the defect's structures."]}}